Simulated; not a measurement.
{"series": "O on Ge's site in different crystals, at a charge of 0, as a scatterer of heat", "what_changes": "the host, in order of its own conductivity", "about": "These values are gathered from the members' own records, and the series may have further members that aren't given here. A pair of members is compared in the methods that have both. The methods disagree on it if two put it in opposite orders, each by more than any stated margin, and it's otherwise too close to tell if one is within that margin. Signs are counted likewise. A percentage is null where the mean size is within the margin. Agreement between methods doesn't show that they're right.", "quantities": [{"quantity": "the thermal resistivity that 1e20 defects per cm³ add at 300 K, in m K/kW", "methods_and_checks": ["Each value is from VASP's force constants in that method, our T-matrix for one defect, and phono3py's Boltzmann equation, with our own sum over the three lowest branches. HSE06 and PBEsol take part of their force constants from r²SCAN, so the three aren't independent. Scattering by free carriers is left out, and for dopants that give them the measured added resistivity is typically four times r²SCAN's. For other impurities r²SCAN's is typically off by a factor of 1.6, either way. Both missed our pass mark of 1.5. Defects nearly always lower the conductivity, so the tally of signs says little here."], "members": [{"member": "Ge", "note": "It's rough in r²SCAN, for a reason that its own record gives. In r²SCAN the guest has moved 1.0 Å off the site of the Ge that it replaces, so it isn't a plain substitution.", "r²SCAN": 29.4}, {"member": "ordered SiGe", "note": "In r²SCAN the guest has moved 1.2 Å off the site of the Ge that it replaces, so it isn't a plain substitution, and is more like an interstitial beside a vacancy.", "r²SCAN": 22.2, "HSE06": 19.6, "PBEsol": 21.4}]}, {"quantity": "the fall in the conductivity, as a mean over directions, at 300 K with 1e20 defects per cm³, in per cent", "methods_and_checks": ["Each value is from VASP's force constants in that method, our T-matrix for one defect, and phono3py's Boltzmann equation, with our own sum over the three lowest branches. HSE06 and PBEsol take part of their force constants from r²SCAN, so the three aren't independent. Scattering by free carriers is left out, and for dopants that give them the measured added resistivity is typically four times r²SCAN's. For other impurities r²SCAN's is typically off by a factor of 1.6, either way. Both missed our pass mark of 1.5. Defects nearly always lower the conductivity, so the tally of signs says little here."], "members": [{"member": "Ge", "note": "It's rough in r²SCAN, for a reason that its own record gives. In r²SCAN the guest has moved 1.0 Å off the site of the Ge that it replaces, so it isn't a plain substitution.", "r²SCAN": 63.0}, {"member": "ordered SiGe", "note": "In r²SCAN the guest has moved 1.2 Å off the site of the Ge that it replaces, so it isn't a plain substitution, and is more like an interstitial beside a vacancy.", "r²SCAN": 74.0, "HSE06": 72.3, "PBEsol": 69.6}]}, {"quantity": "the guest's mean stiffness against being moved alone, as a change in per cent from that of the atom that it replaces", "methods_and_checks": ["Each value is from VASP's force constants in that method, our T-matrix for one defect, and phono3py's Boltzmann equation, with our own sum over the three lowest branches. HSE06 and PBEsol take part of their force constants from r²SCAN, so the three aren't independent. Scattering by free carriers is left out, and for dopants that give them the measured added resistivity is typically four times r²SCAN's. For other impurities r²SCAN's is typically off by a factor of 1.6, either way. Both missed our pass mark of 1.5."], "members": [{"member": "Ge", "note": "It's rough in r²SCAN, for a reason that its own record gives. In r²SCAN the guest has moved 1.0 Å off the site of the Ge that it replaces, so it isn't a plain substitution.", "r²SCAN": -21.0}, {"member": "ordered SiGe", "note": "In r²SCAN the guest has moved 1.2 Å off the site of the Ge that it replaces, so it isn't a plain substitution, and is more like an interstitial beside a vacancy.", "r²SCAN": 11.0, "HSE06": 8.0, "PBEsol": 8.0}]}]}